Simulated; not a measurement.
{"formula": "C2H5N3S2", "space_group": "P2_1", "property": "orbital make-up of the electronic states", "method": {"name": "r²SCAN+rVV10, with Löwdin's projections of the states", "program": "our DFT code", "known_error": "In our tests on 61 crystals, our DFT code and VASP agreed within 0.05 eV on a centre and 1 point on a share nine times in ten, but another choice of orbitals often changes a share by 10 to 60% of itself, and typically moves a centre by 0.1 eV, or by 0.3 for an early metal's d and 0.7 for a metal's p."}, "notes": ["Our DFT code projects the states on free atoms' orbitals, made orthogonal by Löwdin's method, and our own script averages over energy, so counts and shares are approximate.", "A shell's centre is the mean energy of the middle 80% of its filled states, over all its element's atoms, and its marks are the means around their 10% and 90% points. Its count includes its share of the bonds, so a formally empty shell has one too.", "Energies are from the valence-band top, and states are counted down to −12 eV. A shell may have gaps between its marks, so its centre is a mean and needn't be a level. Weight in a distant band can pull a mark far out, and the centre too.", "The shares of the highest filled and the lowest empty state are means over any states that are degenerate with them. Those within 0.3 eV can differ, since a flatter band nearby can outweigh that state.", "The rest of the states lies in shells that aren't named, such as most elements' outer s, or in no orbital, as between the atoms.", "The remaining notes are on the crystal's structure and ground state.", "In a crystal of molecules, the gap in r²SCAN+rVV10 was typically 35 to 45% narrower than by G₀W₀ in our tests."], "caution": "Some of these results are doubtful; see the notes after them.", "structure": {"cell": {"a": 4.18, "b": 10.268, "c": 12.103, "beta": 90.96}, "sites": [["C", "2a", 0.0577, 0, 0.1609], ["C", "2a", 0.1072, 0.9869, 0.652], ["C", "2a", 0.3973, 0.0211, 0.3336], ["C", "2a", 0.4441, 0.9554, 0.8235], ["H", "2a", 0.0907, 0.1511, 0.7421], ["H", "2a", 0.0524, 0.8454, 0.0592], ["H", "2a", 0.0529, 0.8255, 0.5557], ["H", "2a", 0.1638, 0.6465, 0.377], ["H", "2a", 0.1528, 0.4622, 0.4908], ["H", "2a", 0.1393, 0.1586, 0.2533], ["H", "2a", 0.2448, 0.6538, 0.8711], ["H", "2a", 0.2528, 0.5318, 0.969], ["H", "2a", 0.3151, 0.8345, 0.1761], ["H", "2a", 0.4017, 0.8368, 0.6888], ["N", "2a", 0.0006, 0.4207, 0.4345], ["N", "2a", -0.0076, 0.606, 0.3281], ["N", "2a", 0.1516, 0.8839, 0.1287], ["N", "2a", 0.1609, 0.566, 0.8962], ["N", "2a", 0.1826, 0.061, 0.2522], ["N", "2a", 0.328, 0.9254, 0.7183], ["S", "2a", 0.3727, 0.0983, 0.886], ["S", "2a", 0.3377, 0.3329, 0.1172], ["S", "2a", 0.4699, 0.3672, 0.656], ["S", "2a", 0.5052, 0.1438, 0.4222]], "relaxed_in": "r²SCAN+rVV10", "starting_structure": "a measured one from the Crystallography Open Database"}, "values": {"filled_shells": {"C 2p": {"electrons_per_atom": 1.9, "centre_eV": -6.48, "lower_mark_eV": -10.5, "upper_mark_eV": -3.8}, "H 1s": {"electrons_per_atom": 0.5, "centre_eV": -8.62, "lower_mark_eV": -10.7, "upper_mark_eV": -6.2}, "N 2p": {"electrons_per_atom": 3.7, "centre_eV": -6.47, "lower_mark_eV": -10.6, "upper_mark_eV": -1.9}, "S 3p": {"electrons_per_atom": 4.4, "centre_eV": -1.78, "lower_mark_eV": -5.4, "upper_mark_eV": -0.3}}, "shares_within_0.3_eV_of_the_valence_band_top_percent": {"S 3p": 93, "N 2p": 3, "H 1s": 1, "the rest": 2}, "shares_within_0.3_eV_of_the_conduction_band_bottom_percent": {"C 2p": 46, "S 3p": 31, "N 2p": 13, "H 1s": 2, "the rest": 8}, "shares_of_the_highest_filled_state_percent": {"S 3p": 95, "N 2p": 2, "H 1s": 1, "the rest": 1}, "shares_of_the_lowest_empty_state_percent": {"C 2p": 47, "S 3p": 29, "N 2p": 13, "H 1s": 2, "the rest": 9}}, "ground_state": {"method": "r²SCAN+rVV10", "program": "our DFT code", "energy_above_hull_meV_per_atom": 71, "magnetic_order": "none"}, "notes_on_the_results": {"notes": ["What a shell has below the lowest energy that is counted, as in the 2s bands of N, O and F, is left out, so its count can be short. That limit may run through a band here, so the marks and centres of C 2p, H 1s and N 2p may depend on it.", "The remaining notes are on the crystal's structure and ground state.", "Learned potentials relaxed some other structures of this formula and put them higher, and DFT didn't calculate them, so one may still be lower."]}, "run_times": {"this_property": ["Our DFT code, r²SCAN+rVV10 single point with density of states (48 atoms, 54 k-points, 390-point k-mesh for the density of states): 97 s on 16 vCPUs (AMD EPYC)."]}}